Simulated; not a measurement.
{"formula": "Sr2Fe2O5", "space_group": "Pbam", "property": "Bader charges", "method": {"name": "r²SCAN+U (U = 2.5 eV on Fe), with Bader's analysis of the density", "program": "our DFT code", "known_error": "In our tests on over 100 crystals, our DFT code's and VASP's mean charges of an element differed by 0.01 e in the median, and by about 0.3 e at most, in perchlorates, where our DFT code's match a calculation with all the electrons."}, "notes": ["A Bader charge is not an oxidation state: in a salt it's usually smaller, and in an alloy it also counts how the atoms share the space.", "Our own script averages the atoms' charges, and gives any maximum of the density on a bond between two like atoms of a non-metal or metalloid to those atoms.", "The remaining notes are on the crystal's structure and ground state.", "In our tests on oxides, the gap in r²SCAN with a U missed measured ones by 0.5 eV on average, and was about as often too wide as too narrow.", "r²SCAN+U can choose the wrong magnetic order, or give one to a crystal that really has none."], "values": {"mean_charges_e": {"Sr": 1.6, "Fe": 1.78, "O": -1.36}, "mean_basin_volumes_Å3": {"Sr": 15.9, "Fe": 8.9, "O": 13.5}}, "structure": {"cell": {"a": 5.613, "b": 11.023, "c": 3.774}, "sites": [["Sr", "4g", 0.2212, 0.1281, 0], ["Fe", "4h", 0.25, 0.8697, 0.5], ["O", "2b", 0, 0, 0.5], ["O", "4g", 0.1891, 0.4018, 0], ["O", "4h", 0.0397, 0.7363, 0.5]], "relaxed_in": "r²SCAN+U (U = 2.5 eV on Fe)", "starting_structure": "a guess, made by putting other elements into another crystal's structure, and relaxing or resizing it with learned potentials"}, "ground_state": {"method": "r²SCAN+U", "program": "our DFT code", "energy_above_hull_meV_per_atom": 9, "magnetic_order": "antiferromagnetic"}, "notes_on_the_results": {"notes": ["The remaining notes are on the crystal's structure and ground state.", "The crystal lies 9 meV per atom above another structure of this formula, one from the Materials Project in space group Pbcm."]}, "run_times": {"this_property": ["Our DFT code, r²SCAN+U single point with Bader charges (36 atoms, 90 k-points, spin-polarised): 39 s on 16 vCPUs (Intel Xeon)."]}}